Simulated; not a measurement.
{"formula": "Ba2SnO4", "space_group": "I4/mmm", "property": "a calculation that gave no result", "of": {"calculation": "a search for hops in a learned potential", "settings": {"ion": "Ba", "by": "interstitial"}}, "method": {"name": "a search for hops in a learned potential, for the crystal as relaxed in r²SCAN", "program": "UPET 0.3.1, and the DFT code"}, "notes": ["The remaining notes are on the crystal's structure and ground state.", "The gap in r²SCAN is typically 20 to 30% too narrow, by our tests."], "structure": {"cell": {"a": 4.158, "c": 13.315}, "sites": [["Ba", "4e", 0, 0, 0.3539], ["Sn", "2a", 0, 0, 0], ["O", "4c", 0, 0.5, 0], ["O", "4e", 0, 0, 0.1552]], "relaxed_in": "r²SCAN", "starting_structure": "a measured one from the Crystallography Open Database"}, "ground_state": {"method": "r²SCAN", "program": "dft", "energy_above_hull_meV_per_atom": 0, "magnetic_order": "none"}, "notes_on_the_results": {"notes": ["No barrier is given for interstitial Ba, since the search in the learned potential failed to reach the saddle of a hop that may decide the barrier, and a second search, in PET-OMat, gave no sound path either. So DFT had no sound path to calculate. The search ran in the learned potential PET-MAD, in a supercell of 63 atoms that repeats every 11.1 Å, with the crystal's lattice held. The interstitial and its saddles were then relaxed again in a cell of 252 atoms (17.6 Å), whose energies are given. The potential has no notion of charge. The interstitial is at (0.00, 0.50, 0.25), with 6 O at 2.54 to 2.90 Å and 4 Ba at 2.97 Å. Energies are counted from the interstitial's lowest form. The lowest hops are one in which 2 atoms move together, by 2.50 and 2.49 Å, with its saddle at 0.08 eV (2.54 in the smaller cell); one in which 2 atoms move together, by 2.50 and 2.50 Å, at 0.93 eV (0.76 in the smaller cell); one of 2.94 Å along ⟨110⟩, at 2.26 eV; one in which 2 atoms move together, by 4.85 and 2.49 Å, at 2.47 eV in the smaller cell; one in which 2 atoms move together, by 5.67 and 2.50 Å, at 5.03 eV. A saddle that is given only for the smaller cell couldn't be followed into the larger. Of 8 candidate hops, 5 were followed to a saddle. As the potential relaxes them, without DFT, the hops that it followed to a saddle cross the crystal in the ab plane at 0.08 eV, which fails a check and may be far off. That figure doesn't count as a value. Halfway along, and roughly relaxed by the potential in the smaller cell, one hop whose saddle wasn't reached lies at 0.07 eV. The search broke down there, so that is no result. Its band had its highest image at 8.63 eV when given up, which is no result either. The search was then repeated with PET-OMat as the potential. As the potential relaxes them, without DFT, the hops that it followed to a saddle cross the crystal in the ab plane at 0.28 eV, which fails a check and may be far off. That figure doesn't count as a value. Halfway along, and roughly relaxed by the potential in the smaller cell, one hop whose saddle wasn't reached lies at 0.15 eV. The search broke down there, so that is no result. Its band had its highest image at 63.03 eV when given up, which is no result either. Every barrier, place, length and energy here, but the perfect crystal's, comes from structures that the learned potential relaxed and DFT didn't. Fixed settings of the search for hops, unless a run says otherwise: BFGS relaxes the defect's forms to 0.015 eV/Å or for 150 steps, whichever comes first. A band starts with 5 to 9 images between its ends, and has springs of 1 eV/Å² and the improved tangent. FIRE moves it to 0.3 eV/Å or for 25 steps, and then, with its top image climbing and looser limits for the others, to 0.04 eV/Å or for 80 steps. A band that passes a resting place is split there. A top image that hasn't settled is then moved on its own, by BFGS. A hop is given up if its ends relax to other places, if over 0.12 eV/Å is left on its top image, or if an atom jumps over 2.2 Å between images. In a larger cell BFGS relaxes each form and saddle to 0.01 eV/Å or for 110 steps, with a saddle kept from moving along its band. Any band still running 120 minutes into the search is stopped, and so is any relaxation at 180 minutes. Within one search, any second potential only recalculates the energies, with no atom moved, and its figures aren't given here."]}, "run_times": {"this_calculation": ["The learned potential PET-MAD, relaxations and nudged elastic bands for an interstitial's hops (64 atoms, at least 5 paths, minima and saddles relaxed again with 253 atoms): 30 min on 16 vCPUs (AMD EPYC).", "The learned potential PET-OMat, relaxations and nudged elastic bands for an interstitial's hops (64 atoms, at least 6 paths, minima and saddles relaxed again with 253 atoms): 18 min on 16 vCPUs (Intel Xeon).", "Together these used 13 vCPU-hours."]}}